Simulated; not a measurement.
{"material": "amorphous Al₃₉Sn₃₉Zn₂₂ oxide", "family": "amorphous oxide semiconductors", "design": {"base": "Zn", "second": "Al", "second_percent": 39, "third": "Sn", "third_percent": 39, "fourth": null, "fourth_percent": 0}, "nominal_atomic_percent": {"Al": 15.09, "O": 61.32, "Sn": 15.09, "Zn": 8.51}, "method": "One cell of this glass, which learned potentials quenched from the melt and DFT then relaxed. One cell's values scatter about the glass's. Springs kept the hot anions from pairing. So fast a quench leaves more disorder than a real glass has, and the composition may really crystallise or unmix. VASP then calculated the cells in r²SCAN+rVV10 at one k-point, without spin. A cell counts as relaxed if no force is over 0.15 eV/Å. A learned potential proposes how the ions follow a strain or a field, and directions in which it slides are pinned. That can leave one cell's modulus a fifth too high. The moduli are Voigt's averages, an upper bound. Neighbours are counted within 1.32 times the cation's usual distance to its three nearest anions, and their means are over the cations. The mean bond length averages each kind of bond's median. The formation energy is from the elements' crystals and molecules, whose runs had their own cutoff and k-meshes, with no correction. The electrons' responses are plain r²SCAN's. The spectrum is of independent electrons on a finer mesh, with the empty bands raised by HSE06's shift. Tauc's line is fitted where α is 30,000 to 200,000 per cm, and no gap is given where it ends well below the cells' lowest transitions. The index is at 633 nm, from ε∞ in a finite field, with that spectrum's dispersion.", "check_against_measurements": {"summary": "Against measurements on dense films and bulk glasses of oxides and oxynitrides, this method's mean error, and its root-mean-square error in a change, were: density 1% low and 5% (45 cases); Young's modulus 18% low and 21% (29 cases); index 1% high and 3% (34 cases); dielectric constant κ 3% low and 37% (76 cases); Tauc gap 13% low and 23% (31 cases, and 1 with no value). Over amorphous materials of all sorts, they were 1% high and 2% for 50 bond lengths, and 1% high and 13% for 53 coordination numbers. No formation energy or thermal conductivity was compared.", "properties": {"density": {"bar": "met", "least_change_taken_as_resolved": "12%"}, "Young's modulus": {"bar": "missed, with an error in a change of 21% (23% among films), against a bar of 11% and 64% for predicting no change", "least_change_taken_as_resolved": "26%"}, "refractive index": {"bar": "missed, with an error in a change of 4.1% among films, against a bar of 3.5% and 19% for predicting no change", "least_change_taken_as_resolved": "7%"}, "dielectric constant κ": {"bar": "missed, with an error in a change of 37% (45% among films), against a bar of 15% and 90% for predicting no change", "least_change_taken_as_resolved": "57%"}, "mean bond length": {"bar": "missed, with an error in a change of 2.7% among films, against a bar of 2% and 22% for predicting no change", "least_change_taken_as_resolved": "4%"}, "mean coordination number": {"bar": "missed, with an error in a change of 13% (15% among films), against a bar of 10% and 69% for predicting no change", "least_change_taken_as_resolved": "17%"}}}, "atoms_in_the_cell": {"Al": 16, "O": 63, "Sn": 15, "Zn": 9}, "density_g_per_cm3": 5.242, "youngs_modulus_gpa": 136.172, "mean_coordination": 5.025, "mean_bond_length_angstrom": 1.953, "formation_energy_ev_per_atom": -2.29, "static_dielectric_constant": 12.685, "refractive_index": 1.925, "bulk_modulus_gpa": 121.732, "shear_modulus_gpa": 51.833, "electronic_dielectric_constant": 3.571, "hse06_gap_between_levels_at_gamma_ev": 2.794, "failures": [], "structure_from_the_learned_potential": {"cubic_cell_side_angstrom": 10.668, "positions_angstrom": {"Al": [[1.255, 0.734, 6.457], [9.81, 0.537, 8.646], [4.347, 5.775, 0.153], [10.556, 7.291, 3.395], [0.22, 4.132, 4.065], [9.747, 9.01, 6.073], [3.375, 2.891, 0.825], [3.806, 1.205, 6.172], [8.775, 3.003, 1.735], [3.04, 10.514, 0.685], [6.084, 3.461, 1.036], [7.775, 2.768, 9.092], [7.306, 5.665, 9.735], [9.525, 6.254, 6.272], [2.901, 3.957, 5.491], [0.705, 4.777, 1.403]], "O": [[3.418, 4.452, 10.171], [7.709, 1.43, 5.124], [0.873, 4.116, 8.938], [9.266, 9.835, 4.519], [4.576, 3.863, 1.878], [4.088, 2.67, 5.143], [4.985, 2.357, 10.59], [8.583, 1.246, 2.231], [5.953, 9.49, 8.06], [6.202, 10.486, 10.479], [10.251, 7.419, 5.153], [0.753, 9.618, 6.153], [7.874, 5.927, 5.691], [3.216, 5.427, 4.602], [0.261, 5.531, 2.975], [1.802, 2.545, 6.938], [7.271, 4.346, 8.483], [6.01, 1.776, 2.403], [9.726, 5.378, 7.832], [10.441, 1.655, 5.88], [10.159, 3.635, 0.822], [6.868, 1.472, 8.254], [7.632, 2.749, 0.186], [3.159, 4.724, 7.148], [9.995, 0.7, 10.407], [4.154, 8.467, 4.325], [4.245, 2.093, 7.792], [6.811, 7.224, 9.077], [2.805, 7.999, 6.869], [2.044, 3.764, 1.761], [3.637, 10.177, 9.589], [10.405, 8.09, 1.77], [9.399, 2.33, 8.439], [6.013, 5.091, 0.096], [8.459, 9.534, 1.076], [7.018, 9.003, 5.67], [5.388, 0.623, 5.653], [8.542, 6.99, 3.125], [6.365, 9.58, 2.994], [0.804, 0.302, 8.234], [8.959, 7.771, 7.185], [2.438, 0.519, 4.863], [7.463, 4.154, 2.223], [1.098, 6.129, 0.373], [2.33, 2.072, 10.108], [10.399, 4.704, 5.64], [6.322, 7.695, 0.932], [1.544, 9.615, 0.583], [5.806, 6.562, 3.594], [9.604, 3.123, 3.454], [8.882, 6.156, 10.428], [2.941, 10.616, 7.042], [5.474, 6.418, 6.772], [4.166, 9.244, 1.157], [3.133, 1.257, 1.706], [0.36, 0.614, 2.824], [1.544, 8.094, 3.484], [1.672, 3.266, 4.372], [8.929, 10.34, 7.362], [0.703, 7.969, 8.884], [4.11, 7.118, 9.583], [6.446, 3.981, 4.903], [3.657, 6.63, 1.624]], "Sn": [[2.814, 3.378, 8.612], [10.663, 6.178, 9.406], [5.106, 0.971, 9.192], [7.005, 0.174, 1.609], [5.442, 8.606, 10.011], [6.932, 7.764, 7.186], [5.912, 2.149, 4.342], [5.021, 8.069, 2.5], [10.584, 3.464, 7.212], [2.046, 9.308, 8.284], [7.082, 0.137, 6.643], [7.385, 5.416, 3.759], [2.38, 9.035, 5.029], [9.508, 1.153, 4.131], [10.381, 10.102, 1.312]], "Zn": [[6.594, 4.705, 6.705], [1.856, 7.762, 1.395], [4.522, 6.689, 5.094], [3.342, 4.981, 2.793], [3.708, 6.493, 7.753], [2.064, 1.646, 3.259], [8.424, 7.55, 1.136], [0.463, 2.363, 10.414], [7.802, 8.684, 3.903]]}}, "structure_relaxed_by_dft": {"cubic_cell_side_angstrom": 10.646, "positions_angstrom": {"Al": [[1.252, 0.736, 6.446], [9.772, 0.531, 8.625], [4.332, 5.766, 0.16], [10.545, 7.279, 3.384], [0.218, 4.135, 4.051], [9.729, 8.992, 6.061], [3.372, 2.88, 0.831], [3.789, 1.205, 6.155], [8.753, 2.999, 1.722], [3.038, 10.496, 0.681], [6.071, 3.443, 1.04], [7.758, 2.759, 9.067], [7.283, 5.649, 9.72], [9.515, 6.245, 6.259], [2.882, 3.947, 5.49], [0.703, 4.766, 1.385]], "O": [[3.412, 4.434, 10.161], [7.687, 1.434, 5.105], [0.876, 4.085, 8.906], [9.247, 9.822, 4.511], [4.566, 3.847, 1.892], [4.076, 2.673, 5.124], [4.976, 2.345, 10.568], [8.571, 1.247, 2.226], [5.93, 9.467, 8.032], [6.205, 10.46, 10.445], [10.249, 7.407, 5.142], [0.748, 9.609, 6.142], [7.862, 5.923, 5.68], [3.171, 5.427, 4.604], [0.264, 5.523, 2.956], [1.824, 2.537, 6.903], [7.25, 4.337, 8.466], [6.001, 1.783, 2.38], [9.708, 5.366, 7.815], [10.412, 1.665, 5.881], [10.135, 3.626, 0.808], [6.86, 1.466, 8.224], [7.614, 2.732, 0.182], [3.155, 4.714, 7.14], [9.963, 0.684, 10.382], [4.152, 8.457, 4.336], [4.251, 2.094, 7.767], [6.799, 7.207, 9.06], [2.778, 7.983, 6.873], [2.034, 3.747, 1.756], [3.641, 10.147, 9.572], [10.396, 8.071, 1.762], [9.375, 2.323, 8.415], [5.992, 5.076, 0.101], [8.438, 9.506, 1.079], [7.004, 8.972, 5.646], [5.367, 0.617, 5.629], [8.539, 6.97, 3.117], [6.343, 9.58, 2.997], [0.796, 0.32, 8.22], [8.945, 7.756, 7.174], [2.435, 0.523, 4.867], [7.444, 4.147, 2.211], [1.107, 6.109, 0.352], [2.339, 2.047, 10.087], [10.378, 4.702, 5.626], [6.303, 7.676, 0.941], [1.539, 9.605, 0.558], [5.794, 6.545, 3.594], [9.575, 3.131, 3.444], [8.859, 6.135, 10.408], [2.939, 10.599, 7.05], [5.456, 6.395, 6.77], [4.163, 9.23, 1.156], [3.143, 1.248, 1.714], [0.369, 0.605, 2.827], [1.55, 8.094, 3.47], [1.657, 3.261, 4.365], [8.905, 10.313, 7.338], [0.691, 7.964, 8.875], [4.095, 7.11, 9.573], [6.441, 3.968, 4.892], [3.644, 6.619, 1.628]], "Sn": [[2.816, 3.361, 8.598], [10.633, 6.17, 9.382], [5.102, 0.964, 9.162], [6.993, 0.175, 1.599], [5.438, 8.587, 9.99], [6.918, 7.736, 7.164], [5.889, 2.147, 4.32], [5.008, 8.062, 2.51], [10.57, 3.445, 7.185], [2.043, 9.305, 8.298], [7.061, 0.129, 6.61], [7.377, 5.404, 3.75], [2.375, 9.015, 5.033], [9.49, 1.16, 4.123], [10.358, 10.077, 1.314]], "Zn": [[6.58, 4.691, 6.689], [1.862, 7.744, 1.385], [4.503, 6.663, 5.095], [3.321, 4.972, 2.797], [3.683, 6.479, 7.745], [2.065, 1.654, 3.256], [8.404, 7.525, 1.133], [0.463, 2.341, 10.383], [7.793, 8.665, 3.877]]}}, "run_times": ["melt and quench on the learned potential PET-MAD-S 1.6 (with VASP's single points, to correct its pressure), 6 runs (96 to 103 atoms): 2,092 to 3,452 s each on 16 vCPUs (AMD EPYC, Intel Xeon).", "r²SCAN+rVV10 relaxation in VASP, 6 runs (96 to 103 atoms): 645 to 1,728 s each on 16 vCPUs (AMD EPYC, Intel Xeon).", "r²SCAN response to a field in VASP, 4 runs (96 to 103 atoms): 1,987 to 2,885 s each on 16 vCPUs (AMD EPYC).", "r²SCAN+rVV10 force constants in VASP, 4 runs (96 to 103 atoms): 1,277 to 1,747 s each on 16 vCPUs (AMD EPYC, Intel Xeon).", "r²SCAN+rVV10 elastic constants in VASP, 6 runs (96 to 103 atoms): 1,712 to 3,893 s each on 16 vCPUs (AMD EPYC, Intel Xeon).", "HSE06 levels in VASP, 4 runs (96 to 103 atoms): 241 to 288 s each on 16 vCPUs (AMD EPYC, Intel Xeon).", "r²SCAN optical spectrum in VASP, 4 runs (96 to 103 atoms): 860 to 1,607 s each on 16 vCPUs (AMD EPYC, Intel Xeon)."]}